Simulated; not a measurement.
{"formula": "Mg6In5Sn", "space_group": "Immm", "property": "surface energy and work function", "of": {"face": "(0 1 1)", "terminations": ["half a plane of Mg, with Sn at 0.61 Å beneath it as cut", "half a plane of Mg, with In at 0.65 Å, Mg at 1.22 Å, In at 1.86 Å, Mg at 2.45 Å, In at 3.07 Å, Mg at 3.70 Å, In at 4.29 Å, Mg at 4.92 Å and In at 5.50 Å beneath it as cut"]}, "method": {"name": "r²SCAN on a slab", "program": "dft", "known_error": "In our r²SCAN tests, work functions were 0.2 eV too low on average and up to 0.7 (37 faces of 16 crystals), and five elements' mean surface energies within 21% of measurement; compounds' are untested."}, "notes": ["The surface stress is rough: in our test on one face of a metal, it went from 0.8 to 1.9 N/m with the mesh and the thickness.", "The cut leaves half of one plane on each side, and a face that ends in a whole plane can have very different values.", "The cut breaks 22.9 Mg–In (3.13 to 3.19 Å), 9.4 Mg–Sn (3.15 to 3.16 Å), 5.4 In–Sn (3.27 Å) and 5.4 Mg–Mg (3.23 to 3.24 Å) bonds per nm², for the two new faces together.", "The slab's two sides differ, so its energy and stress are their means, and any pair of numbers is in the order of the terminations.", "The slab is bare and stoichiometric. A learned potential (PET-OMat) chose its cut and starting positions, from which r²SCAN relaxed it, with its middle held. A reconstruction may have been missed, and no other thickness was tried.", "The values leave out spin–orbit coupling."], "structure": {"cell": {"a": 4.574, "b": 8.734, "c": 13.709}, "sites": [["Mg", "4g", 0, 0.2511, 0], ["Mg", "8l", 0, 0.2492, 0.3336], ["In", "2b", 0, 0.5, 0.5], ["In", "4i", 0, 0, 0.165], ["In", "4j", 0.5, 0, 0.3296], ["Sn", "2c", 0.5, 0.5, 0]], "relaxed_in": "r²SCAN", "starting_structure": "a calculated one from the Alexandria database", "slab": {"atoms": 48, "thickness_A": 14.7, "surface_cell": {"a": 8.44, "b": 9.15, "gamma": 105.7}}}, "values": {"mean_surface_energy_J_per_m2": 0.67, "work_function_eV": [3.9, 3.83], "mean_tensile_surface_stress_averaged_over_directions_N_per_m": 0.6, "outer_atoms_move_out_from_slab_middle_A": [{"Mg": -0.46}, {"Mg": -0.5}]}, "ground_state": {"method": "r²SCAN", "program": "dft", "energy_above_hull_meV_per_atom": 31, "magnetic_order": "none"}, "notes_on_the_results": {"notes": ["Another cut of this face gives 0.7 J/m², as the mean of its two sides.", "Another cut of this face gives 0.67 J/m²."]}, "run_times": {"this_property": ["The learned potential PET-OMat, first guess at the structure, which DFT may not use (12 atoms): 11 s on 4 vCPUs (AMD EPYC).", "The learned potential PET-OMat, screening and relaxations of candidate slabs, 3 runs (at most 112 atoms): from 29 s (1 face) to 4.0 min (15 faces) on 16 vCPUs (AMD EPYC), summing to 5.3 min.", "r²SCAN relaxation in a fixed cell, 5 runs (cell with vacuum): from 48 s (60 atoms, 15 k-points, 5 steps) to 3.1 min (60 atoms, 15 k-points, 4 steps) on 16 vCPUs, summing to 8.5 min.", "r²SCAN single point, 10 runs: from 46 s (60 atoms, 28 k-points, cell with vacuum) to 3.4 min (60 atoms, 35 k-points, cell with vacuum) on 16 vCPUs, summing to 16 min.", "Together these used 8.0 vCPU-hours.", "These runs were for 5 cuts of its faces together."]}}